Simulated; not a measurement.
{"formula": "CdZn4Te4S", "space_group": "Imm2", "property": "point defect", "of": {"defect": "Te on S's site"}, "method": {"name": "r²SCAN+rVV10 supercell at one k-point, searched from several starting structures in PBEsol, corrected for its size, and set against HSE06's band edges", "program": "VASP 6.6.1, with our DFT code for the band edges and the permittivity, and pydefect 0.10.1 for the correction", "known_error": "This sort of defect wasn't checked systematically, but donors' levels deeper than 0.1 eV were 0.4 eV from measured ones on average, and anion vacancies' 0.6 eV; formation energies were 0.5 eV off for Schottky and Frenkel pairs, nearly all in halides, and a like calculation of neutral oxygen vacancies was 0.8 eV off."}, "notes": ["Charges from +2 to −2 were calculated, in a supercell of 50 atoms whose images lie 10.5 Å apart. There, at one mean-value k-point, away from Γ, VASP relaxed 15 defect structures with PBEsol, and then, with r²SCAN+rVV10, the best at each charge that the defect held. A relaxation stops, often at its first step in the second functional, once it is predicted to gain under 4 meV more in the first or 8 meV in the second, and that gain is counted. One that runs out of steps may have up to 50 meV left. The size correction (after Kumagai and Oba) uses a static permittivity of 10.2 to 10.3 by axis.", "An electron that might trap itself beside it wasn't sought. Only the nearest neighbours are listed, so longer bonds may be left out.", "The remaining notes are on the crystal's structure and ground state.", "The gap in r²SCAN+rVV10 is typically 20 to 30% too narrow, by our tests.", "With spin–orbit coupling a gap in r²SCAN+rVV10 is usually too narrow, so it needn't be nearer the real one than the gap without."], "caution": "Some of these results are doubtful; see the notes after them.", "values": {"host_band_gap_eV": 2.01, "stable_charges": [0], "transition_levels": [], "formation_energy_with_fermi_level_at_valence_band_top_eV": {"0": -0.13}, "formation_energy_with_fermi_level_in_mid_gap_eV": -0.13, "growth_for_these_energies": {"favours_the_defect": "most", "chemical_potentials_from_elements_at_0_K_eV": {"Te": 0.0, "S": -0.88}, "in_equilibrium_with": ["the phases into which the crystal would decompose, in its place", "solid ZnS from the Materials Project", "solid ZnTe from the Materials Project"]}}, "structure": {"cell": {"a": 4.276, "b": 21.19, "c": 6.039}, "sites": [["Cd", "2a", 0, 0, 0], ["Zn", "4d", 0, 0.2031, 0.0543], ["Zn", "4d", 0, 0.4078, 0.0528], ["Te", "4d", 0, 0.1009, 0.3018], ["Te", "4d", 0, 0.3045, 0.3023], ["S", "2b", 0, 0.5, 0.2638]], "relaxed_in": "r²SCAN+rVV10", "starting_structure": "a calculated one, made by putting other elements into a structure from the Materials Project or the Crystallography Open Database and relaxing it with the learned potential PET-OMat"}, "ground_state": {"method": "r²SCAN+rVV10", "program": "our DFT code", "energy_above_hull_meV_per_atom": 28, "magnetic_order": "none"}, "notes_on_the_results": {"notes": ["Its formation energy is below zero at every Fermi level, so either the crystal takes up this defect in bulk, or a competing phase that would limit it isn't listed.", "Aligned by the mean electrostatic potential, HSE06's valence-band top lies 0.26 eV below r²SCAN+rVV10's, and its conduction-band bottom 0.22 eV above r²SCAN+rVV10's, whose gap is 1.53 eV with the supercell's settings. These values leave out spin–orbit coupling, which narrows the ground state's gap by 0.20 eV. Unless it is said below, a deep level stays put while those edges move, so its depth changes by that edge's shift.", "The defect is neutral at every Fermi level, with no level in the gap.", "At a charge of 0, it has 2 Zn at 2.58 Å and 2 Cd at 2.78 Å, where S had 2 Zn at 2.33 Å and 2 Cd at 2.57 Å.", "These energies put the crystal 28 meV per atom above its competing phases of other formulas, which is within the functional's error, so it is taken as level with them, which narrows the chemical potentials' range or fixes them."]}, "run_times": {"this_property": ["Our DFT code, r²SCAN single point (10 atoms, 36 k-points): 5 s on 4 vCPUs (AMD EPYC 9R45).", "Our DFT code, r²SCAN single point (10 atoms, 200 k-points): 8 s on 16 vCPUs (Intel Xeon).", "Our DFT code, r²SCAN single point with band energies, 3 runs (10 atoms): from 15 s (36 k-points, bands at 4 k-points) to 32 s (36 k-points, bands at 60 k-points) on 4 vCPUs (Intel Xeon), summing to 68 s.", "Our DFT code, HSE06 single point with band energies (10 atoms, 48 k-points, bands at 1 k-point): 57 s on 16 vCPUs (AMD EPYC).", "Our DFT code, r²SCAN DFPT Γ-point phonons, permittivity and Born charges with their ground state (10 atoms, 64 k-points, 432-point k-mesh for the density and further k-points of its own for the field's response): 7 s on one H100 GPU.", "pydefect, finite-size charge corrections, 12 runs: 2 to 3 s each on 4 vCPUs (AMD EPYC), summing to 31 s.", "Its runs, timed or not, include those on the perfect crystal, and any on an element, but not those behind its hull of competing phases."]}}